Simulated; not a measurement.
{"formula": "NiPdPtZn", "space_group": "I-4m2", "property": "electric field gradients and quadrupole couplings", "method": {"name": "r²SCAN", "program": "our DFT code", "known_error": "These runs use our DFT code's usual PAW data, as the ground state did."}, "notes": ["The gradients are for atoms at rest. Vzz is the tensor's principal value of largest size. A coupling is the size of eQVzz/h, for the isotope's tabulated quadrupole moment Q (Stone, IAEA, INDC(NDS)-0833, 2021).", "Spin–orbit coupling is left out, which can move the gradients at and beside Pt. In our tests it moved some heavy elements' by next to nothing, and Bi's in Bi₂Se₃ by over half.", "We haven't compared a gradient at Pt with measurement, so the known error doesn't cover it.", "The gradients are those of the magnetic state, whose order, uneven filling of the orbitals or slight distortion can give a site a gradient or an asymmetry that the structure's symmetry forbids. Where it makes a site's atoms differ, the largest is given. An NQR line leaves out the hyperfine field of that order, which would split it.", "The remaining notes are on the crystal's structure and ground state.", "r²SCAN can give a metal moments that are too large, or that the real one lacks, and can choose the wrong order."], "caution": "Some of these results are doubtful; see the notes after them.", "values": {"sites": {"Ni": {"Vzz_1e21_V_per_m2": 7.41, "asymmetry": 0.0, "isotope": "61Ni", "quadrupole_coupling_size_MHz": 29.0, "highest_NQR_line_MHz": 14.5}, "Pd": {"Vzz_1e21_V_per_m2": 4.28, "asymmetry": 0.0, "isotope": "105Pd", "quadrupole_coupling_size_MHz": 68.3, "highest_NQR_line_MHz": 20.5}, "Pt": {"Vzz_1e21_V_per_m2": 9.14, "asymmetry": 0.0, "Vzz_axis": "along c"}, "Zn": {"Vzz_1e21_V_per_m2": -1.57, "asymmetry": 0.0, "isotope": "67Zn", "quadrupole_coupling_size_MHz": 4.62, "highest_NQR_line_MHz": 1.39}}}, "structure": {"cell": {"a": 3.954, "c": 6.93}, "sites": [["Ni", "2a", 0, 0, 0], ["Pd", "2c", 0, 0.5, 0.25], ["Pt", "2d", 0, 0.5, 0.75], ["Zn", "2b", 0, 0, 0.5]], "relaxed_in": "r²SCAN", "starting_structure": "a calculated one from the Alexandria database"}, "ground_state": {"method": "r²SCAN", "program": "our DFT code", "energy_above_hull_meV_per_atom": 41, "magnetic_order": "ferromagnetic"}, "notes_on_the_results": {"notes": ["By Löwdin's projections in our DFT code, Pt's d orbitals hold 9.23 electrons, and dxy + dx²−y² − (dxz + dyz)/2 − dz² is −0.05, with z along the axis of Vzz. These counts move charge from anions to cations, so they compare only between sites with like neighbours, and to about 0.03 electron. A positive imbalance makes Vzz more positive, but uneven p orbitals, which aren't counted, often outweigh it.", "The gradient at Pd and Pt is what is left of large parts that cancel. In our repeats of gradients over 0.3 × 10²¹ V/m² that passed our other checks, our DFT code's and VASP's sizes differed by over a quarter at 3 of 36 sites of Pd.", "The gradient at Ni is less sure than the known error says. In our repeats of gradients over 0.3 × 10²¹ V/m² that passed our other checks, our DFT code's and VASP's sizes differed by over a quarter at 17 of 48 sites of Ni, against 4% of the sites of most other elements.", "At Ni, Pd and Zn, a coarser mesh of k-points may change the gradient by up to a quarter, or by 0.04 × 10²¹ V/m² where it is small."]}, "run_times": {"this_property": ["Our DFT code, r²SCAN single point with electric field gradients (4 atoms, 19,200 k-points, spin-polarised): 1.9 min on 16 vCPUs (Intel Xeon).", "Our DFT code, r²SCAN single point with electric field gradients on a coarser k-mesh as a check (4 atoms, 7,776 k-points, spin-polarised): 3.0 min on 4 vCPUs (Intel Xeon).", "Our DFT code, r²SCAN single point (4 atoms, 3,888 k-points, spin-polarised): 2.2 min on 4 vCPUs (AMD EPYC).", "Together these used 52 vCPU-minutes."]}}